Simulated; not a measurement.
{"formula": "CoPtSn4", "space_group": "P4/mmm", "property": "Mössbauer parameters", "of": {"nucleus": "119Sn"}, "method": {"name": "r²SCAN", "program": "dft", "known_error": "In our tests its isomer shifts missed 27 measured ones by 0.12 mm/s on average, and its splittings were typically a quarter off, and too large for tin(II)."}, "notes": ["The parameters are for atoms at rest. Velocities are for the γ ray of 23.87 keV. The splitting has the sign of eQVzz, for the excited level's tabulated quadrupole moment Q of −132 mb (Stone, IAEA, INDC(NDS)-0833, 2021).", "The isomer shift is against CaSnO₃ or SnO₂, from the density at the nucleus by a straight line that is fitted to the measured shifts of 27 sites. How well it ranks similar crystals hasn't been tested.", "Spin–orbit coupling is left out, which can move the gradients at and beside Pt and Sn. In our tests it moved some heavy elements' by next to nothing, and Bi's in Bi₂Se₃ by over half.", "Where the asymmetry is near 1, the signs and Vzz's axis say little.", "The remaining notes are on the crystal's structure and ground state.", "r²SCAN puts the magnetic metals Cr, Fe and Co too low in energy beside many of their compounds, so one that has been made can seem unstable, most of all where that element is among its competing phases. r²SCAN puts grey tin, the reference for Sn, about 0.1 eV per atom too far below white tin, the metal (against the real difference in Mehl et al., arXiv:2010.07168). So a metal's formation energy can be about 0.1 eV too high for each Sn atom, as our fit to measured intermetallics also finds, with a wide scatter. That changes its energy above the hull only where elemental Sn is a competing phase."], "structure": {"cell": {"a": 4.438, "c": 6.372}, "sites": [["Co", "1a", 0, 0, 0], ["Pt", "1d", 0.5, 0.5, 0.5], ["Sn", "4i", 0, 0.5, 0.2375]], "relaxed_in": "r²SCAN", "starting_structure": "a calculated one from the Open Quantum Materials Database"}, "values": {"sites": {"Sn": {"isomer_shift_mm_per_s": 1.87, "quadrupole_splitting_mm_per_s": 0.56, "Vzz_1e21_V_per_m2": -5.99, "asymmetry": 0.92, "Vzz_axis": "at right angles to c"}}}, "ground_state": {"method": "r²SCAN", "program": "dft", "energy_above_hull_meV_per_atom": 22, "magnetic_order": "none"}, "notes_on_the_results": {"notes": ["By Löwdin's projections, Sn's valence shell holds 1.42 s and 2.61 p electrons, of which the p orbital along the axis of Vzz holds 0.90 electrons, and the two across it 0.85 each on average. These counts move charge from anions to cations, so they compare only between sites with like neighbours, and to about 0.03 electron. In our tests an imbalance of under 0.2 electron followed the gradient poorly. In a few test crystals an s electron was worth about +3.6 mm/s of shift, and a p electron −0.4.", "The remaining notes are on the crystal's structure and ground state.", "Another structure of this formula, one built by analogy with a form of CoNiSi₄, in space group R-3m, lies 8 meV per atom below the crystal."]}, "run_times": {"this_property": ["r²SCAN single point with electric field gradients (6 atoms, 3,042 k-points): 11 s on 16 vCPUs (Intel Xeon).", "r²SCAN single point with electric field gradients (6 atoms, 1,372 k-points): 14 s on 4 vCPUs (AMD EPYC).", "r²SCAN single point (6 atoms, 720 k-points): 15 s on 4 vCPUs (AMD EPYC).", "Together these used 4.9 vCPU-minutes."]}}